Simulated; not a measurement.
{"formula": "V2Pt9Zn", "space_group": "P4/mmm", "property": "Bader charges", "method": {"name": "r²SCAN, with Bader's analysis of the density", "program": "our DFT code", "known_error": "In our tests on over 100 crystals, our DFT code's and VASP's mean charges of an element differed by 0.01 e in the median, and by about 0.3 e at most, in perchlorates, where our DFT code's match a calculation with all the electrons."}, "notes": ["Sites are numbered by element in the order of the structure's list, and are given only where an element's atoms differ by 0.05 e or more.", "A Bader charge is not an oxidation state: in a salt it's usually smaller, and in an alloy it also counts how the atoms share the space.", "Our own script averages the atoms' charges, and gives any maximum of the density on a bond between two like atoms of a non-metal or metalloid to those atoms.", "Electrons between the atoms, as in an electride, count as an atom's unless the density has a maximum there.", "The values leave out spin–orbit coupling.", "The remaining notes are on the crystal's structure and ground state.", "r²SCAN can give a metal moments that are too large, or that the real one lacks, and can choose the wrong order."], "structure": {"cell": {"a": 3.888, "c": 11.707}, "sites": [["V", "2g", 0, 0, 0.3278], ["Pt", "1c", 0.5, 0.5, 0], ["Pt", "2e", 0, 0.5, 0.5], ["Pt", "2h", 0.5, 0.5, 0.3344], ["Pt", "4i", 0, 0.5, 0.17], ["Zn", "1a", 0, 0, 0]], "relaxed_in": "r²SCAN", "starting_structure": "a calculated one from the Alexandria database"}, "values": {"mean_charges_e": {"V": 1.44, "Pt": -0.4, "Zn": 0.76}, "charges_of_unlike_sites_e": {"Pt1": -0.32, "Pt2": -0.45, "Pt3": -0.44, "Pt4": -0.38}, "mean_basin_volumes_Å3": {"V": 9.0, "Pt": 16.5, "Zn": 10.0}}, "ground_state": {"method": "r²SCAN", "program": "our DFT code", "energy_above_hull_meV_per_atom": 0, "magnetic_order": "antiferromagnetic"}, "run_times": {"this_property": ["Our DFT code, r²SCAN single point with Bader charges (12 atoms, 486 k-points, spin-polarised): 57 s on 16 vCPUs (AMD EPYC)."]}}